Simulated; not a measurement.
{"material": "amorphous As₁₃P₉Se₇₈", "family": "selector and phase-change alloys", "design": {"base": "Se", "second": "P", "second_percent": 9, "third": "As", "third_percent": 13, "fourth": null, "fourth_percent": 0}, "nominal_atomic_percent": {"As": 13.0, "P": 9.0, "Se": 78.0}, "method": "One cell of this glass, which learned potentials quenched from the melt and DFT then relaxed. One cell's values scatter about the glass's. The melts were cooled under a load, which was chosen to bring six trial glasses near their measured densities. So fast a quench leaves more disorder than a real glass has, and the composition may really crystallise or unmix. VASP then calculated the cells in r²SCAN+rVV10 at one k-point, without spin. A cell counts as relaxed if no force is over 0.15 eV/Å. A learned potential proposes how the ions follow a strain or a field, and directions in which it slides are pinned. That can leave one cell's modulus a fifth too high. The moduli are Voigt's averages, an upper bound. Neighbours are counted within 0.4 Å of the sum of their covalent radii but not across four-membered rings, and their means are over the atoms. The mean bond length averages each kind of bond's median. The formation energy is from the elements' crystals and molecules, whose runs had their own cutoff and k-meshes, with no correction. The electrons' responses are plain r²SCAN's. The spectrum is of independent electrons on a finer mesh, with the empty bands raised by HSE06's shift. Tauc's line is fitted where α is 100,000 to 400,000 per cm. The index is at 1550 nm, from that spectrum alone. The index leaves out the defects' absorption, below the Tauc gap or under 0.25 eV in r²SCAN. A nearly gapless cell's index can be a fifth from the others'.", "check_against_measurements": {"summary": "Against measurements on chalcogenide films and glasses, this method's mean error, and its root-mean-square error in a change, were: density 3% low and 4% (32 cases, and 1 with no value); Young's modulus 14% low and 20% (32 cases); index 7% high and 11% (18 cases); dielectric constant κ 4% high and 24% (8 cases, and 2 with no value); Tauc gap 22% low and 29% (27 cases). Over amorphous materials of all sorts, they were 1% high and 2% for 50 bond lengths, and 1% high and 13% for 53 coordination numbers. Between like materials the Tauc gap did no better than predicting no change. There were too few cases to judge dielectric constant κ. No formation energy or thermal conductivity was compared.", "properties": {"density": {"bar": "met", "least_change_taken_as_resolved": "10%"}, "Young's modulus": {"bar": "missed, with an error in a change of 20%, against a bar of 13% and 44% for predicting no change", "least_change_taken_as_resolved": "22%"}, "refractive index": {"bar": "missed, with an error in a change of 11%, against a bar of 3.5% and 22% for predicting no change", "least_change_taken_as_resolved": "13%"}, "mean bond length": {"bar": "missed, with an error in a change of 2.7% among films, against a bar of 2% and 22% for predicting no change", "least_change_taken_as_resolved": "4%"}, "mean coordination number": {"bar": "missed, with an error in a change of 13% (15% among films), against a bar of 10% and 69% for predicting no change", "least_change_taken_as_resolved": "17%"}}, "failed": {"Tauc gap, between like materials": "an error in a change of 29%, against a bar of 9% and 24% for predicting no change"}}, "atoms_in_the_cell": {"As": 13, "P": 9, "Se": 78}, "density_g_per_cm3": 4.159, "youngs_modulus_gpa": 14.037, "mean_coordination": 2.22, "mean_bond_length_angstrom": 2.368, "formation_energy_ev_per_atom": 0.035, "bulk_modulus_gpa": 11.153, "shear_modulus_gpa": 5.44, "failures": [], "structure_from_the_learned_potential": {"cubic_cell_side_angstrom": 14.314, "positions_angstrom": {"As": [[13.562, 11.544, 11.925], [6.549, 5.388, 2.42], [2.772, 7.332, 11.845], [1.675, 6.164, 0.523], [5.378, 0.24, 6.369], [0.809, 8.403, 1.134], [10.712, 1.257, 10.827], [8.934, 9.633, 1.122], [12.54, 6.456, 7.303], [3.74, 0.74, 3.239], [1.536, 2.753, 9.738], [12.207, 1.378, 13.826], [12.472, 4.397, 3.006]], "P": [[8.792, 13.24, 6.11], [11.302, 3.354, 7.507], [6.55, 4.294, 9.557], [8.207, 7.648, 11.53], [9.319, 3.491, 3.218], [2.367, 14.087, 8.04], [10.446, 12.218, 3.021], [5.326, 8.353, 6.053], [13.375, 13.633, 1.754]], "Se": [[8.029, 3.856, 1.312], [12.863, 3.506, 5.988], [4.271, 6.787, 7.443], [9.398, 4.246, 7.32], [3.737, 5.069, 4.502], [10.425, 13.18, 10.832], [6.306, 11.237, 11.886], [12.279, 3.953, 9.56], [3.887, 10.107, 6.126], [9.599, 5.982, 10.846], [3.842, 6.921, 13.979], [6.122, 2.056, 9.442], [8.952, 0.719, 4.695], [14.046, 5.364, 8.913], [11.207, 2.48, 2.258], [7.21, 5.082, 4.755], [6.878, 9.438, 7.329], [8.412, 7.728, 7.758], [7.452, 7.32, 13.607], [0.36, 11.802, 1.203], [10.054, 2.04, 13.047], [0.994, 3.014, 2.218], [14.186, 8.844, 4.751], [8.532, 12.626, 0.22], [12.543, 12.839, 3.742], [3.802, 14.304, 0.933], [5.396, 3.823, 5.624], [2.223, 7.83, 7.965], [8.444, 13.059, 9.599], [10.93, 10.045, 2.409], [12.913, 7.528, 1.588], [10.964, 1.095, 7.518], [2.989, 4.683, 9.839], [4.429, 13.329, 8.275], [5.105, 11.505, 3.246], [5.608, 8.282, 2.091], [11.733, 8.789, 11.589], [8.1, 0.518, 0.971], [12.781, 5.337, 0.746], [9.433, 7.332, 0.562], [9.501, 9.504, 11.239], [0.728, 6.263, 12.632], [6.37, 11.711, 14.167], [6.629, 12.547, 5.923], [1.169, 12.8, 6.545], [6.379, 7.83, 10.49], [4.119, 10.144, 1.541], [7.155, 1.59, 7.349], [10.035, 8.04, 6.07], [3.018, 3.135, 13.383], [10.381, 5.462, 3.659], [12.928, 8.587, 8.312], [1.384, 1.179, 3.643], [8.178, 4.165, 11.209], [2.47, 1.169, 11.295], [4.401, 4.259, 2.386], [12.561, 9.971, 13.44], [3.072, 9.966, 8.345], [7.466, 9.24, 3.087], [7.19, 0.378, 3.121], [0.802, 10.046, 10.791], [13.406, 12.678, 7.595], [3.263, 12.776, 3.968], [11.451, 9.764, 6.807], [2.398, 1.932, 7.54], [9.565, 11.409, 4.98], [11.676, 13.433, 0.245], [2.423, 9.625, 12.441], [4.914, 4.433, 11.174], [13.807, 6.534, 5.249], [1.072, 2.22, 0.001], [6.655, 13.415, 11.053], [1.749, 8.611, 3.422], [0.907, 12.573, 13.39], [13.179, 0.701, 6.81], [4.873, 1.7, 14.159], [12.977, 0.927, 11.555], [1.369, 13.733, 9.978]]}}, "structure_relaxed_by_dft": {"cubic_cell_side_angstrom": 14.358, "positions_angstrom": {"As": [[13.418, 11.577, 12.045], [6.804, 5.773, 2.224], [2.627, 7.316, 11.725], [1.638, 6.243, 0.436], [5.368, 0.089, 6.4], [0.788, 8.465, 1.19], [10.821, 1.221, 10.775], [9.177, 9.814, 0.88], [12.705, 6.28, 7.224], [3.489, 0.475, 3.255], [1.583, 2.374, 9.887], [12.281, 1.427, 13.811], [12.54, 4.374, 2.97]], "P": [[8.806, 13.292, 6.087], [11.216, 3.147, 7.404], [6.478, 4.377, 9.39], [8.137, 7.664, 11.508], [9.342, 3.661, 3.175], [2.515, 13.621, 8.434], [10.44, 12.291, 3.102], [5.36, 8.275, 5.973], [13.316, 13.804, 1.83]], "Se": [[8.182, 4.067, 1.208], [12.797, 3.376, 5.914], [4.336, 6.637, 7.348], [9.305, 4.022, 7.212], [3.954, 5.246, 4.393], [10.263, 13.225, 10.981], [5.427, 12.276, 12.332], [12.071, 3.9, 9.484], [4.012, 10.057, 6.288], [9.5, 5.98, 10.73], [3.763, 7.052, 13.837], [6.012, 2.174, 9.121], [9.072, 0.681, 4.609], [14.033, 5.023, 8.907], [11.17, 2.514, 2.233], [7.378, 5.575, 4.572], [6.987, 9.246, 7.263], [8.582, 7.56, 7.59], [7.652, 7.376, 13.672], [0.166, 11.899, 1.354], [10.195, 2.196, 12.93], [1.098, 3.092, 2.441], [0.028, 8.72, 4.816], [8.53, 12.889, 0.013], [12.491, 13.024, 3.836], [3.386, 14.183, 0.906], [5.733, 4.055, 5.356], [2.403, 7.773, 8.11], [8.155, 13.333, 9.975], [11.092, 10.235, 2.326], [12.983, 7.556, 1.76], [10.993, 0.854, 7.409], [2.814, 4.442, 9.812], [4.668, 13.128, 8.376], [4.795, 11.5, 3.307], [5.639, 8.555, 1.913], [11.593, 8.968, 11.243], [8.195, 0.736, 0.945], [12.897, 5.41, 0.758], [9.722, 7.502, 0.445], [9.308, 9.567, 11.099], [0.603, 6.295, 12.617], [6.47, 11.906, 0.166], [6.685, 12.579, 5.669], [1.099, 12.221, 7.279], [6.238, 7.854, 10.634], [4.041, 10.27, 1.376], [7.215, 1.53, 7.147], [10.28, 8.037, 6.015], [3.129, 3.237, 13.823], [10.527, 5.563, 3.637], [13.142, 8.364, 8.343], [1.223, 1.176, 3.771], [8.022, 4.214, 11.126], [3.085, 1.09, 11.217], [4.597, 4.733, 2.189], [12.471, 9.749, 13.301], [3.499, 9.749, 8.614], [7.561, 9.59, 2.786], [7.271, 0.447, 3.044], [0.757, 10.44, 10.68], [13.526, 12.942, 8.318], [2.938, 12.636, 4.137], [11.664, 9.681, 6.949], [2.157, 1.309, 7.652], [9.699, 11.418, 5.083], [11.638, 13.59, 0.321], [2.35, 9.676, 12.245], [4.837, 4.363, 11.026], [14.068, 6.38, 5.231], [1.132, 2.386, 0.147], [6.565, 14.108, 11.559], [1.873, 8.576, 3.432], [0.739, 12.545, 13.554], [13.358, 0.789, 7.172], [4.761, 1.461, 0.107], [13.058, 0.813, 11.574], [2.0, 13.427, 10.642]]}}, "run_times": ["melt and quench on a learned NEP in LAMMPS, and an anneal on PET-MAD-S 1.6, 6 runs (100 atoms): 1,221 to 1,345 s each on 4 vCPUs (AMD EPYC).", "r²SCAN+rVV10 relaxation in VASP, 6 runs (100 atoms): 515 to 2,754 s each on 16 vCPUs (AMD EPYC, Intel Xeon).", "r²SCAN response to a field in VASP, with no result, 2 runs: 94 to 6,680 s each on 16 vCPUs (AMD EPYC).", "r²SCAN+rVV10 elastic constants in VASP, 6 runs (100 atoms): 666 to 2,105 s each on 16 vCPUs (AMD EPYC, Intel Xeon).", "HSE06 levels in VASP, 4 runs (100 atoms): 159 to 308 s each on 16 vCPUs (AMD EPYC, Intel Xeon).", "r²SCAN optical spectrum in VASP, 4 runs (100 atoms): 465 to 1,251 s each on 16 vCPUs (AMD EPYC, Intel Xeon).", "r²SCAN response to a field in VASP, 2 runs (100 atoms): 2,261 to 3,206 s each on 16 vCPUs (AMD EPYC).", "r²SCAN+rVV10 force constants in VASP, 2 runs (100 atoms): 680 to 743 s each on 16 vCPUs (AMD EPYC, Intel Xeon)."]}